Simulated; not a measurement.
{"formula": "KMgH3", "space_group": "Pm-3m", "property": "lattice thermal conductivity", "of": {"temperature_K": 300}, "method": {"name": "the phonons' Boltzmann equation with three-phonon, four-phonon and isotope scattering, and wave-like tunnelling between branches, on forces from r²SCAN", "program": "The DFT code, phono3py 4.13 and FourPhonon 1.3, with our own scripts for the force constants", "known_error": "In our test of r²SCAN near 300 K on 44 crystals that are bonded in three dimensions, it lay typically 13% above single crystals' measured values and 50% above polycrystals', and one in ten was off by a factor of 2. None of those was a metal or a magnet, or held hydrogen."}, "notes": ["The crystal is taken as perfectly ordered, and any mixing of its elements on one kind of site, as in a solid solution, would usually lower the conductivity, and greatly if their masses differ widely.", "The conductivity is a mean over directions, for the perfect lattice as it is at 0 K, whether or not that survives to this temperature.", "The force constants were fitted to the forces in 74 randomly displaced supercells, with Born charges found by perturbation theory with r²SCAN.", "The strongest bonds set the cubic forces' share, which says little of a loosely held atom.", "The carriers' medians are weighted by the heat that each mode carries, and that of the free path needn't be the product of the other two. These medians follow whichever modes still carry the heat, so more scattering can raise them.", "Branches are counted from the lowest at each wavevector.", "The phonons' mesh has 2,197 wavevectors, and a listed mode's share of the heat is that of all its equivalent wavevectors together. The modes nearest Γ also stand for the longer waves that the mesh misses, so their shares, and those of the lowest frequencies, depend on the mesh.", "Tunnelling between branches is in the conductivity, and is left out of the shares of the heat and of the medians.", "The grains' walls are taken to scatter every phonon.", "Hydrogen's zero-point motion is large, and its effect on the force constants is left out. In our test, r²SCAN gave LiH 1.5 times its measured conductivity, and NaH 3 times a pressed pellet's.", "Wavevectors q are in the reciprocal axes of the conventional cell.", "The remaining notes are on the crystal's structure and ground state.", "The gap in r²SCAN is typically 20 to 30% too narrow, by our tests."], "caution": "The crystal's structure or ground state is in some doubt; see the notes after the results.", "structure": {"cell": {"a": 3.992}, "sites": [["K", "1a", 0, 0, 0], ["Mg", "1b", 0.5, 0.5, 0.5], ["H", "3c", 0, 0.5, 0.5]], "relaxed_in": "r²SCAN", "starting_structure": "a measured one from the Crystallography Open Database"}, "values": {"conductivity_W_per_m_K": 13, "isotopically_pure_conductivity_W_per_m_K": 15, "conductivity_in_100_nm_grains_W_per_m_K": 7.9, "frequency_below_which_heat_is_carried_in_100_nm_grains_cm-1": {"50%": 118, "90%": 286}, "percent_of_heat_by_the_lowest_three_branches_in_100_nm_grains": 60, "lattice_thermal_diffusivity_mm2_per_s": 7.3, "isochoric_heat_capacity_MJ_per_m3_K": 1.83, "heat_carriers": {"median_free_path_nm": 74, "median_speed_km_per_s": 4.0, "median_lifetime_ps": 14, "percent_of_heat_capacity_that_carries_half_the_heat": 1.2}, "frequency_below_which_heat_is_carried_cm-1": {"50%": 85, "90%": 240}, "percent_of_heat_by_frequency_cm-1": {"0 to 100": 59, "100 to 200": 18, "200 to 300": 17, "300 to 400": 0, "400 to 500": 0, "500 to 600": 2, "over 600": 3}, "percent_of_heat_by_branch": {"1": 21, "2": 22, "3": 32, "4": 7, "5": 9, "6": 3, "7 to 15": 6}, "modes_that_carry_the_most_heat": [{"branch": 3, "at": "q = (1/13, 1/13, 0)", "equivalent_wavevectors": 12, "frequency_cm-1": 63, "speed_km_per_s": 6.6, "lifetime_ps": 55, "percent_of_heat": 10.2}, {"branch": 3, "at": "q = (1/13, 0, 0)", "equivalent_wavevectors": 6, "frequency_cm-1": 41, "speed_km_per_s": 6.2, "lifetime_ps": 50, "percent_of_heat": 4.9}, {"branch": 3, "at": "q = (2/13, 1/13, 0)", "equivalent_wavevectors": 24, "frequency_cm-1": 94, "speed_km_per_s": 5.7, "lifetime_ps": 20, "percent_of_heat": 4.3}, {"branch": 2, "at": "q = (1/13, 1/13, 0)", "equivalent_wavevectors": 12, "frequency_cm-1": 44, "speed_km_per_s": 4.7, "lifetime_ps": 41, "percent_of_heat": 3.8}, {"branch": 3, "at": "q = (1/13, 1/13, 1/13)", "equivalent_wavevectors": 8, "frequency_cm-1": 79, "speed_km_per_s": 6.5, "lifetime_ps": 29, "percent_of_heat": 3.1}, {"branch": 2, "at": "q = (2/13, 1/13, 0)", "equivalent_wavevectors": 24, "frequency_cm-1": 67, "speed_km_per_s": 4.2, "lifetime_ps": 27, "percent_of_heat": 3.0}, {"branch": 1, "at": "q = (1/13, 0, 0)", "equivalent_wavevectors": 6, "frequency_cm-1": 31, "speed_km_per_s": 4.8, "lifetime_ps": 50, "percent_of_heat": 2.9}, {"branch": 2, "at": "q = (1/13, 0, 0)", "equivalent_wavevectors": 6, "frequency_cm-1": 31, "speed_km_per_s": 4.8, "lifetime_ps": 50, "percent_of_heat": 2.9}], "heat_capacity_weighted_anharmonic_linewidth_percent_of_frequency": 2.3, "cubic_forces_at_classical_thermal_displacements_percent_of_harmonic": 18, "four_phonon_percent_of_heat_carrying_phonons_scattering": 6, "tunnelling_percent_of_conductivity": 2}, "ground_state": {"method": "r²SCAN", "program": "dft", "energy_above_hull_meV_per_atom": 0, "magnetic_order": "none"}, "notes_on_the_results": {"notes": ["The conductivity would be 6% higher without four-phonon scattering, and 1% higher in the relaxation-time approximation.", "Our own correction for the longest sound waves, which phono3py's mesh samples poorly, gives 12% of the conductivity.", "By the fitted force constants, the lowest optical mode at Γ is 195 cm⁻¹, with 57% of its kinetic energy on Mg and 41% on K; and the lowest mode of the waves that double the cell, at M, is 126 cm⁻¹, with 100% of its kinetic energy on K.", "A separate calculation of its harmonic spectrum, by frozen waves, found no imaginary mode at its own wavevectors.", "The remaining notes are on the crystal's structure and ground state.", "Learned potentials relaxed some other structures of this formula and put them higher, and DFT didn't calculate them, so one may still be lower."]}, "run_times": {"this_property": ["Drawing of randomly displaced supercells: 1 s on 4 vCPUs (Intel Xeon).", "r²SCAN single point, 74 runs: from 6 s (20 atoms, 16 k-points) to 13 s (30 atoms, 18 k-points) on 4 vCPUs (AMD EPYC), summing to 11 min.", "r²SCAN single point, 4 runs (30 atoms): from 7 s (36 k-points) to 9 s (48 k-points) on 16 vCPUs (AMD EPYC), summing to 33 s.", "r²SCAN DFPT permittivity and Born charges with their ground state (5 atoms, 128 k-points, further k-points of its own for the field's response): 6 s on 4 vCPUs (AMD EPYC).", "phono3py and FourPhonon, phonon Boltzmann transport with three-phonon scattering and randomly sampled four-phonon processes, after a fit of force constants to given forces (5 atoms, 2,197 three-phonon q-points): 63 s on 16 vCPUs (Intel Xeon).", "Together these used 70 vCPU-minutes."]}}